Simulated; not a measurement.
{"formula": "C3H5LiO2", "space_group": "P2_1/c", "property": "one free layer's structure and bands, and the energy to peel it off the crystal", "method": {"name": "r²SCAN+rVV10, with HSE06 for the gap that is marked so", "program": "dft", "known_error": "In our tests its exfoliation energies lay within the wide scatter of measurements for three crystals and 35% under the one measurement for a fourth, the gaps of 11 monolayers were on average a fifth narrower than tunnelling spectra give on a substrate (which itself narrows them), and the ionisation energies of three dichalcogenides were within 0.15 eV of the usual values on a substrate, so that with the narrow gaps their affinities came out 0.4 to 0.6 eV too large, while wide-gap BN's ionisation energy was 1.5 eV too small. Those tests were all without HSE06."}, "notes": ["The layer's values leave out spin–orbit coupling.", "The shortest contact between the crystal's layers is H–H.", "The layer was relaxed with about 14 Å of vacuum between its images, keeping its symmetry, and wasn't tested for distortions or unstable vibrations. Its cell is converged to about 0.3% by its stress, with any steps made between relaxations in fixed cells.", "The space group and the ground state are the bulk crystal's, as are the sizes of the errors in the later notes, though their warnings about the method hold for the layer too.", "The remaining notes are on the crystal's structure and ground state.", "The gap in r²SCAN+rVV10 is typically 20 to 30% too narrow, by our tests."], "caution": "Some of these results are doubtful; see the notes after them.", "values": {"exfoliation_energy_meV_per_Å2": 9.9, "exfoliation_energy_meV_per_atom": 9, "layer_band_gap_eV": 5.69, "layer_gap_is_direct": true, "layer_valence_top_at": "Γ", "layer_conduction_bottom_at": "Γ", "layer_band_gap_hse06_eV": 6.68, "layer_ionisation_energy_eV": 6.42, "layer_electron_affinity_eV": 0.73, "layer_magnetic_order": "none", "layer_thickness_between_outermost_nuclei_Å": 8.45, "layer_strain_when_freed_percent": {"least": 0.0, "greatest": 1.1}, "layer_spacing_in_the_crystal_Å": 9.44, "shortest_contact_between_layers_Å": 2.44}, "structure": {"free_layer": {"layer_group_in_its_standard_setting": "p2_1/b11", "cell": {"a": 4.932, "b": 8.453, "gamma": 90.0}, "columns": ["element", "x", "y", "height_Å"], "atoms": [["Li", 0.1001, 0.6448, -0.053], ["Li", 0.3999, 0.1448, -0.053], ["Li", 0.6001, 0.8552, 0.053], ["Li", 0.8999, 0.3552, 0.053], ["H", 0.5361, 0.3269, -4.224], ["H", 0.9639, 0.8269, -4.224], ["H", 0.7343, 0.986, -4.04], ["H", 0.7657, 0.486, -4.04], ["H", 0.1907, 0.0533, -3.011], ["H", 0.3093, 0.5533, -3.011], ["H", 0.7086, 0.8208, -2.981], ["H", 0.7914, 0.3208, -2.981], ["H", 0.17, 0.8863, -2.005], ["H", 0.33, 0.3863, -2.005], ["H", 0.67, 0.6137, 2.005], ["H", 0.83, 0.1137, 2.005], ["H", 0.2086, 0.6792, 2.981], ["H", 0.2914, 0.1792, 2.981], ["H", 0.6907, 0.4467, 3.011], ["H", 0.8093, 0.9467, 3.011], ["H", 0.2343, 0.514, 4.04], ["H", 0.2657, 0.014, 4.04], ["H", 0.0361, 0.1731, 4.224], ["H", 0.4639, 0.6731, 4.224], ["C", 0.648, 0.3976, -3.496], ["C", 0.852, 0.8976, -3.496], ["C", 0.0454, 0.9756, -2.513], ["C", 0.4546, 0.4756, -2.513], ["C", 0.5923, 0.5697, -1.42], ["C", 0.9077, 0.0697, -1.42], ["C", 0.0923, 0.9303, 1.42], ["C", 0.4077, 0.4303, 1.42], ["C", 0.5454, 0.5244, 2.513], ["C", 0.9546, 0.0244, 2.513], ["C", 0.148, 0.1024, 3.496], ["C", 0.352, 0.6024, 3.496], ["O", 0.6641, 0.0401, -1.134], ["O", 0.8359, 0.5401, -1.134], ["O", 0.0466, 0.174, -0.818], ["O", 0.4534, 0.674, -0.818], ["O", 0.5466, 0.326, 0.818], ["O", 0.9534, 0.826, 0.818], ["O", 0.1641, 0.4599, 1.134], ["O", 0.3359, 0.9599, 1.134]], "relaxed_in": "r²SCAN+rVV10"}, "bulk_crystal": {"cell": {"a": 9.455, "b": 4.931, "c": 8.365, "beta": 93.25}, "sites": [["Li", "4e", 0.0061, 0.1001, 0.3553], ["H", "4e", 0.2147, 0.1639, 0.133], ["H", "4e", 0.3188, 0.7027, 0.2007], ["H", "4e", 0.3194, 0.1903, 0.9696], ["H", "4e", 0.4268, 0.7276, 0.0368], ["H", "4e", 0.4525, 0.5453, 0.6997], ["C", "4e", 0.1512, 0.5932, 0.4413], ["C", "4e", 0.2675, 0.0424, 0.0439], ["C", "4e", 0.3725, 0.6541, 0.6254], ["O", "4e", 0.0868, 0.0472, 0.833], ["O", "4e", 0.1214, 0.6624, 0.9678]], "relaxed_in": "r²SCAN+rVV10", "starting_structure": "a measured one from the Crystallography Open Database"}}, "ground_state": {"method": "r²SCAN+rVV10", "program": "dft", "energy_above_hull_meV_per_atom": 58, "magnetic_order": "none"}, "notes_on_the_results": {"notes": ["Where the edges lie is less sure than the gap, since other valleys may come close.", "In HSE06, by the DFT code, at the same positions and without spin–orbit coupling, the layer's gap is 6.68 eV, direct or nearly so. The crystal's gap in HSE06 is 7.07 eV.", "The lowest empty level lies so near the vacuum's that it may be a diffuse state, which spreads out from the layer's faces. Its depth, and so the gap and the affinity, can depend much on the functional."]}, "run_times": {"this_property": ["r²SCAN+rVV10 single point, 12 runs (44 atoms): from 6 s (45 k-points) to 12 s (15 k-points, cell with vacuum) on 16 vCPUs, summing to 1.7 min.", "r²SCAN+rVV10 relaxation in a fixed cell, 6 runs (44 atoms): from 12 s (45 k-points, 7 steps) to 20 s (45 k-points, 9 steps) on 16 vCPUs (AMD EPYC), summing to 95 s.", "r²SCAN+rVV10 single point with band energies, 2 runs (44 atoms, 15 k-points, cell with vacuum): 13 s (bands at 10 k-points) and 20 s (bands at 44 k-points) on 16 vCPUs (AMD EPYC).", "HSE06 single point with band energies (44 atoms, 8 k-points, bands at 1 k-point, cell with vacuum): 39 s on 32 vCPUs (AMD EPYC).", "HSE06 single point with band energies (44 atoms, 18 k-points, bands at 2 k-points): 29 s on 16 vCPUs (AMD EPYC).", "Together these used 90 vCPU-minutes."]}}